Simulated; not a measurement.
{"formula": "Y2PtIn8", "space_group": "P4/mmm", "property": "relaxed structure and formation energy", "method": {"name": "r²SCAN", "program": "dft", "known_error": "On alloys and other crystals with few anions or none in our tests, it missed measured formation enthalpies by 0.05 eV per atom and volumes by 1.5% on average. Its competing phases and elements may have used any of our builds. Put on one zero, their energies agreed within 0.13 meV per atom in nine of ten, but about one magnetic run in fifty ended in another state."}, "notes": ["A learned potential took the relaxation's first steps, and DFT finished it. No distortion of lower symmetry was looked for, except any that an order of spins or orbitals brings, so the crystal may be unstable against one.", "The values with spin–orbit coupling rest on a further run, with no atom moved. All the others leave it out.", "The hull is built from a list of measured and predicted phases of these elements, in the same method. Most of those were relaxed by a learned potential and then loosely by DFT, which in a few left the potential's cell as it was.", "In our tests the cohesive energies of 22 transition metals missed by 0.4 eV per atom on average, and a compound carries its elements' errors in proportion.", "The states at the Fermi level are averaged over about 0.1 eV.", "A label such as In1 counts that element's sites, in the structure's order.", "The formation energy is relative to hcp Y (ferromagnetic in r²SCAN, unlike the real metal; the moments lower that metal by about 40 meV per Y atom), fcc Pt and tetragonal In.", "Our list of phases has no other structure of this formula, so none was compared."], "structure": {"cell": {"a": 4.665, "c": 12.025}, "sites": [["Y", "2g", 0, 0, 0.3119], ["Pt", "1a", 0, 0, 0], ["In", "2e", 0, 0.5, 0.5], ["In", "2h", 0.5, 0.5, 0.3086], ["In", "4i", 0, 0.5, 0.1261]], "relaxed_in": "r²SCAN", "before_relaxation": {"source": "a calculated one, made by putting other elements into a structure from the Materials Project or the Crystallography Open Database and relaxing it with the learned potential PET-OMat", "space_group": "P4/mmm", "cell": {"a": 4.721, "c": 12.061}, "sites": [["Y", "2g", 0, 0, 0.3112], ["Pt", "1a", 0, 0, 0], ["In", "2e", 0, 0.5, 0.5], ["In", "2h", 0.5, 0.5, 0.3102], ["In", "4i", 0, 0.5, 0.1271]]}}, "values": {"formation_energy_eV_per_atom": -0.544, "energy_above_hull_meV_per_atom": 11, "cohesive_energy_eV_per_atom": 3.55, "band_gap_eV": 0.0, "states_at_fermi_level_per_eV_per_atom": 0.37, "unenhanced_sommerfeld_coefficient_mJ_per_K2_per_mol_of_atoms": 0.86, "density_g_per_cm3": 8.19, "volume_Å3_per_atom": 23.79, "magnetic_order": "none", "formation_energy_with_spin_orbit_eV_per_atom": -0.543, "band_gap_with_spin_orbit_eV": 0.0, "states_at_fermi_level_with_spin_orbit_per_eV_per_atom": 0.36, "dimensions_of_bonding": 3, "is_polar": false, "nearest_neighbours_Å": {"Pt–In": 2.78, "In–In": 3.03, "Y–In": 3.23}, "neighbours": {"Y": "12 In (4 at 3.23, 4 at 3.25 and 4 at 3.30 Å)", "Pt": "8 In at 2.78 Å [cube]", "In1": "4 Y at 3.25 Å and 8 In (4 at 3.28 and 4 at 3.30 Å) [cuboctahedron]", "In2": "8 In (4 at 3.20 and 4 at 3.28 Å) and 4 Y at 3.30 Å [cuboctahedron]", "In3": "2 Pt at 2.78 Å, 7 In (1 at 3.03, 2 at 3.20 and 4 at 3.30 Å) and 2 Y at 3.23 Å"}, "shortest_distances_of_other_pairs_Å": {"Y–Pt": 3.75}, "lowest_mixture_of_other_formulas": [{"formula": "YIn3", "space_group": "Pm-3m", "share_of_atoms": 0.545, "formation_energy_eV_per_atom": -0.528, "structure_is_from": "the Materials Project"}, {"formula": "YPt2In7", "space_group": "I4/mmm", "share_of_atoms": 0.455, "formation_energy_eV_per_atom": -0.588, "structure_is_by_analogy": true}], "energy_above_that_mixture_meV_per_atom": 11}, "notes_on_the_results": {"notes": ["The relaxed crystal is itself among the listed phases, one built by analogy with a form of Ce₂PtIn₈.", "No lower state came from starting with parallel or opposed spins."]}, "run_times": {"relaxation_and_ground_state": ["The learned potential PET-MAD, first guess at the structure, which DFT may not use (11 atoms): 17 s on 4 vCPUs (AMD EPYC).", "r²SCAN single point, 6 runs (11 atoms): from 9 s (128 k-points, light settings) to 22 s (128 k-points, spin-polarised, light settings) on 4 vCPUs (AMD EPYC), summing to 88 s.", "r²SCAN single point, 4 runs (22 atoms, 64 k-points, spin-polarised, light settings): 10 to 18 s each on 16 vCPUs (AMD EPYC), summing to 58 s.", "r²SCAN relaxation, 2 runs (11 atoms): 11 s (144 k-points, 5 steps) and 11 s (324 k-points, 4 steps) on 16 vCPUs (AMD EPYC).", "r²SCAN single point with band energies (11 atoms, 196 k-points, bands at 101 k-points): 10 s on 16 vCPUs (AMD EPYC).", "r²SCAN single point with density of states (11 atoms, 147 k-points, 1,176-point k-mesh for the density of states): 11 s on 16 vCPUs (AMD EPYC).", "r²SCAN+SOC single point with density of states (11 atoms, 147 k-points, 1,176-point k-mesh for the density of states): 38 s on 16 vCPUs (AMD EPYC).", "Together these used 44 vCPU-minutes."]}}